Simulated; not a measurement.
{"formula": "Si", "space_group": "P2_1/m", "property": "dielectric response", "method": {"name": "r²SCAN perturbation theory, at 0 K", "program": "dft", "known_error": "In our tests against measurements, in r²SCAN, electronic permittivities of main-group and closed-shell compounds were typically 4% too high (65 crystals), and static ones under 20 were 4% off (85, mostly measured at room temperature)."}, "notes": ["In our tests on crystals that have gaps under 1.5 eV and no Pb or Bi, the electronic permittivity was up to 40% off.", "The indices and the reflectance, at normal incidence, hold well below the gap and above the vibrations, and the polarisability is by Clausius and Mossotti's relation. A single permittivity is a mean over directions, and the single index and the reflectance follow from the mean electronic permittivity. The principal indices are listed lowest first, and the birefringence is their spread.", "Tensors have x along a and y in the plane of a and b, and a Born tensor is that of the atom at its site's listed position, with a row for each direction of the field. An element's sites are numbered in the structure's order.", "The listed frequencies are harmonic, at Γ and transverse, with each degenerate set given once. Stability away from Γ wasn't calculated."], "caution": "Some of these results are doubtful; see the notes after them.", "values": {"static_permittivity": 11.9, "electronic_permittivity": 11.9, "ionic_permittivity": 0.04, "refractive_index": 3.45, "principal_refractive_indices": [3.373, 3.419, 3.548], "birefringence": 0.175, "reflectance_below_the_gap": 0.303, "electronic_polarisability_Å3_per_formula_unit": 3.87, "static_permittivity_tensor": [[11.5, 0, -0.2], [0, 11.7, 0], [-0.2, 0, 12.6]], "electronic_permittivity_tensor": [[11.4, 0, -0.2], [0, 11.7, 0], [-0.2, 0, 12.6]], "born_charges_e": [{"site": "Si1", "mean": -0.08, "tensor": [[-0.44, 0, 0.03], [0, 0.09, 0], [0.01, 0, 0.12]]}, {"site": "Si2", "mean": 0.0, "tensor": [[-0.01, 0, 0.06], [0, -0.01, 0], [0.02, 0, 0.02]]}, {"site": "Si3", "mean": 0.05, "tensor": [[0.1, 0, -0.08], [0, 0.04, 0], [-0.04, 0, 0]]}, {"site": "Si4", "mean": 0.17, "tensor": [[0.59, 0, -0.03], [0, 0.04, 0], [-0.1, 0, -0.12]]}, {"site": "Si5", "mean": -0.08, "tensor": [[-0.27, 0, 0.04], [0, -0.04, 0], [0.05, 0, 0.08]]}, {"site": "Si6", "mean": -0.01, "tensor": [[-0.1, 0, 0.3], [0, 0.05, 0], [0.4, 0, 0.04]]}, {"site": "Si7", "mean": 0.03, "tensor": [[0.27, 0, -0.24], [0, -0.13, 0], [-0.27, 0, -0.06]]}, {"site": "Si8", "mean": -0.14, "tensor": [[-0.36, 0, -0.07], [0, -0.07, 0], [-0.09, 0, 0]]}, {"site": "Si9", "mean": 0.05, "tensor": [[0.23, 0, -0.02], [0, 0.02, 0], [0.03, 0, -0.09]]}], "infrared_active_frequencies_cm-1": [94, 95, 114, 140, 154, 166, 191, 212, 307, 349, 362, 384, 410, 429, 457, 466, 482, 485, 496, 498, 502, 505, 507, 514], "permittivity_that_each_adds": [0.0, 0.0, 0.0, 0.0, 0.0, 0.0, 0.0, 0.0, 0.01, 0.0, 0.01, 0.0, 0.0, 0.0, 0.0, 0.0, 0.0, 0.0, 0.0, 0.0, 0.0, 0.0, 0.0, 0.0], "other_optical_frequencies_cm-1": [86, 87, 114, 115, 124, 145, 149, 173, 199, 208, 338, 351, 401, 409, 419, 435, 439, 465, 465, 475, 475, 489, 502, 511, 515, 517, 526], "highest_polar_longitudinal_frequency_cm-1": 514}, "measured": ["Measured on Si (Fd-3m): electronic permittivity 12 (rounded value).", "Measured on Si (Fd-3m): electronic permittivity 12.", "Measured on Si (cubic, Fd-3m): electronic permittivity 11.7.", "Measured on Si (diamond, Fd-3m): highest zone-centre phonon 520.2 cm⁻¹ (single crystal, 298 K, Raman scattering).", "Measured on Si (diamond, Fd-3m): highest zone-centre phonon 521 cm⁻¹ (Raman scattering).", "Measured on Si (diamond cubic, Fd-3m): highest zone-centre phonon 520 cm⁻¹ (single crystal, micro-Raman).", "Measured on Si (diamond, Fd-3m): refractive index 3.45 (298 K).", "Measured on Si (Fd-3m): refractive index 3.5 (typical value).", "Measured on Si (Fd-3m): refractive index 3.42 (at 4000 nm).", "Measured on Si (Fd-3m): static permittivity 11.9 (DC).", "Measured on Si (Fd-3m): static permittivity 11.7 (300 K).", "Measured on Si (diamond structure, Fd-3m): static permittivity 11.9 (298 K).", "Measured on Si (Fd-3m): zone-centre LO phonon 508 cm⁻¹ (300 K).", "Measured on Si (Fd-3m): zone-centre LO phonon 63 meV (300 K).", "Measured on Si (Fd-3m): zone-centre LO phonon 520 cm⁻¹ (single crystal, wafer substrate, Raman)."], "structure": {"cell": {"a": 6.631, "b": 3.844, "c": 14.768, "beta": 98.49}, "sites": [["Si", "2e", 0.011, 0.25, 0.2871], ["Si", "2e", 0.2303, 0.25, 0.9219], ["Si", "2e", 0.2835, 0.25, 0.0832], ["Si", "2e", 0.4811, 0.25, 0.6951], ["Si", "2e", 0.5367, 0.25, 0.8586], ["Si", "2e", 0.7081, 0.25, 0.3538], ["Si", "2e", 0.8102, 0.25, 0.6527], ["Si", "2e", 0.8944, 0.25, 0.5021], ["Si", "2e", 0.9581, 0.25, 0.1277]], "relaxed_in": "r²SCAN", "starting_structure": "a calculated one from the Open Quantum Materials Database"}, "ground_state": {"method": "r²SCAN", "program": "dft", "energy_above_hull_meV_per_atom": 37, "magnetic_order": "none"}, "notes_on_the_results": {"notes": ["The k-mesh may be coarse for the vibrations. It wasn't refined further, since a small error in their forces would change the static permittivity by under 4%.", "The least direct gap is only 1.02 eV in r²SCAN, whose gaps are usually too narrow, so the electronic permittivity and the figures that grow with it may be too large. In our tests r²SCAN's ε∞ was 7% above measurement in GaAs, but 29% in Cu₂O, whose band edge has d states.", "The structure's symmetry forbids piezoelectricity.", "The remaining notes are on the crystal's structure and ground state.", "Another structure of this formula, a measured one (COD 4104917) in space group Fd-3m, lies 37 meV per atom below the crystal.", "At its size, the gap in r²SCAN is typically 20 to 40% too narrow, by our tests, and can be under half the real one."]}, "run_times": {"this_property": ["r²SCAN DFPT Γ-point phonons, permittivity and Born charges with their ground state (18 atoms, 70 k-points, 432-point k-mesh for the density and further k-points of its own for the field's response): 3.1 min on 16 vCPUs (Intel Xeon)."]}}